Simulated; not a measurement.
{"material": "amorphous SiO₂/largely crystalline HfO₂ with an oxide layer of 75% Sr and 25% Ge", "family": "dipole layers between amorphous silica and largely crystalline hafnia", "design": {"dopant": "Ge", "codopant": "Sr", "share": 75}, "added_cations_1e14_per_cm2": {"Ge": 1.81, "Sr": 5.44}, "method": "Learned potentials made this structure. NEP89 quenched the two films, and PET-MAD relaxed them, and then, with every mass set to 25 u, melted the middle of the stack at 5000 K, held it at 3200 K for 4.5 ps, cooled it to 1400 K in 9 ps and then to 100 K, and relaxed it. r²SCAN at 500 eV (PAW, Γ point, dipole correction) then relaxed it for up to 12 steps, towards 0.12 eV/Å. Atoms tagged 0 stayed where the potentials put them, and those tagged 2 moved as one body. The undoped stacks' and crystalline oxides' values were calculated beforehand in the DFT code, with the same PAW files. A threshold shift is the vacuum step of a blank, which is the same stack with a layer of HfO₂, less this stack's.", "check_against_measurements": "This method missed its check: for six elements, differences between mean shifts were 0.32 V off, where 0.25 was allowed and predicting no change gives 0.44. That supports a large change's direction, and not its size. The other quantities are unchecked. No measured shift was compared for Ge. Measured with Sr alone, in other stacks: the most negative of five caps of unknown dose (Kirsch et al., Applied Physics Letters, 2008), whose shifts were 0.25 to 0.6 V in size (Sivasubramani et al., VLSI Symposium 2007).", "limits": "There is no silicon channel, gate metal or fixed charge, and the layer was put at the interface by hand. The potentials have no explicit long-range electrostatics. PET-MAD's energies favour large dipoles more than r²SCAN's do, so it probably exaggerates differences between layers. The slab's free faces can set its gap. The melt's height is fixed by an assumed volume for each oxide, which the added thickness mostly repeats.", "note": "This is one small glass. Its step scatters from glass to glass by 0.6 to 1.2 V, depending on the layer, so only the mean of many is a prediction. A state's shares are as the DFT code divides it among the atoms, and another division would give other shares.", "zero_of_the_shifts": "The blank only adds HfO₂ to HfO₂, which should shift nothing, yet its vacuum step lies 0.26 ± 0.05 V from that of the stack with no layer, for an unknown cause. So the zero of these shifts is unsure by about that much, and those from the blank were mostly more negative than the measured ones.", "threshold_shift_of_all_cells_V": {"mean": -0.923, "standard_error": 0.083, "cells": 128, "mean_from_the_stack_with_no_layer": -0.659}, "r2SCAN": {"vacuum_step_hafnia_less_silica_eV": 0.377, "slab_gap_eV": 3.79, "highest_filled_state_shares": {"O": 0.95, "Si": 0.0, "Hf": 0.04, "Ge": 0.0, "Sr": 0.0}, "lowest_empty_state_shares": {"O": 0.69, "Si": 0.27, "Hf": 0.01, "Ge": 0.0, "Sr": 0.03}, "threshold_shift_V": -1.902, "largest_force_left_eV_per_angstrom": 0.116, "dopants": {"Ge": {"effective_coordination_number": 3.98, "oxygen_bond_angstrom": 1.761, "share_of_its_oxygens_on_Si": 0.14, "share_of_its_oxygens_on_Hf": 0.57}, "Sr": {"effective_coordination_number": 4.99, "oxygen_bond_angstrom": 2.517, "share_of_its_oxygens_on_Si": 0.44, "share_of_its_oxygens_on_Hf": 0.56}}, "Si_O_Si_bridges": 44, "oxygens_on_one_Si": 8, "O_O_bonds": 0}, "structure_from_the_learned_potentials": {"cell_angstrom": [10.5, 10.5, 29.0], "elements": "O Si Si O O O Si O O O O Si O Si Si O Si Si O O O Si Si O O O O O O O O O Si O O O Si Si O O O Si O O O O Si O Si O Si O O O O Si O O Si Si O O Si Si O O Si O Si O O O Hf O O Hf O O Hf O O O Hf Hf Hf O O Hf O O Hf O O Hf O O O Hf O O O O O O Hf Hf O O O O O O O O O O O Hf Hf O O O O O O Hf Hf O O Hf O O Hf Hf Hf O O O O Hf O Hf Hf Hf O O O O O Ge O O Ge Sr O O O Sr Sr Sr Sr Sr", "tags": "110111100111101011111011101101111001010000000011000001100111110010010000122122112221122122111222111111122111211212221221112122122211222221111221111111111111111111", "positions_angstrom": [[1.56, 2.625, 9.564], [1.676, 7.992, 9.278], [0.545, 3.571, 8.732], [0.561, 2.098, 12.08], [10.122, 4.31, 9.872], [8.555, 2.84, 11.539], [4.786, 2.436, 11.402], [4.433, 6.752, 5.145], [5.133, 9.379, 5.641], [8.37, 9.28, 10.03], [4.836, 5.49, 9.404], [9.222, 7.995, 10.515], [8.921, 0.406, 12.574], [8.955, 9.348, 6.782], [5.489, 10.154, 11.911], [5.259, 4.156, 5.201], [4.295, 6.338, 14.492], [8.33, 9.446, 13.044], [1.641, 8.893, 12.7], [4.983, 1.967, 9.831], [8.662, 5.375, 11.861], [8.358, 6.497, 8.035], [2.624, 9.488, 11.587], [5.353, 3.842, 11.75], [3.15, 2.631, 11.602], [4.256, 7.725, 7.583], [8.717, 6.742, 9.602], [8.43, 9.211, 14.586], [6.817, 6.023, 7.959], [5.42, 1.23, 12.309], [9.03, 8.187, 12.14], [6.684, 9.459, 12.735], [5.844, 0.721, 9.266], [9.848, 2.943, 7.758], [9.446, 10.3, 7.996], [4.063, 9.538, 12.358], [4.066, 5.213, 5.579], [1.8, 1.936, 11.039], [5.896, 3.523, 7.612], [5.955, 1.586, 5.686], [10.474, 4.151, 5.468], [6.244, 3.152, 6.066], [1.408, 8.662, 7.819], [2.59, 8.597, 5.578], [10.284, 9.016, 5.856], [8.441, 7.936, 7.356], [8.672, 4.289, 10.707], [9.84, 0.98, 10.214], [6.064, 0.06, 6.3], [7.864, 3.404, 5.879], [1.165, 8.214, 6.286], [2.559, 4.74, 5.132], [1.379, 4.453, 7.635], [7.42, 1.094, 9.214], [2.159, 0.382, 10.93], [1.242, 4.994, 6.083], [0.971, 6.608, 6.114], [2.42, 6.504, 9.109], [9.562, 1.594, 11.697], [8.746, 0.198, 9.357], [5.631, 9.995, 10.311], [7.333, 4.269, 9.701], [9.262, 3.897, 6.543], [3.867, 6.323, 8.372], [2.811, 8.606, 10.24], [5.434, 0.229, 7.799], [4.122, 8.143, 5.984], [0.319, 7.992, 10.155], [6.134, 4.733, 8.673], [9.126, 5.378, 7.185], [7.634, 10.082, 6.142], [3.843, 5.244, 7.178], [2.169, 1.124, 16.232], [5.551, 7.681, 22.052], [5.55, 10.404, 21.858], [2.172, 2.364, 19.451], [9.051, 7.68, 22.05], [7.303, 5.194, 23.813], [8.934, 5.324, 19.613], [7.226, 6.414, 20.281], [9.053, 10.404, 21.859], [0.3, 2.754, 23.863], [9.051, 3.901, 23.44], [9.081, 0.235, 19.65], [7.458, 2.54, 17.99], [3.8, 5.195, 23.813], [9.049, 2.43, 22.05], [2.15, 9.0, 14.661], [3.8, 8.003, 23.865], [7.3, 2.753, 23.868], [6.679, 7.765, 18.755], [0.88, 10.408, 15.47], [0.992, 3.893, 19.808], [9.052, 9.15, 23.442], [0.301, 8.002, 23.865], [0.302, 10.445, 23.816], [5.632, 5.914, 15.281], [1.949, 5.702, 19.755], [5.592, 5.98, 18.166], [2.248, 0.447, 18.229], [8.378, 5.981, 14.98], [7.525, 9.43, 19.419], [0.109, 6.387, 20.235], [0.3, 5.195, 23.813], [2.052, 3.9, 23.44], [7.245, 5.775, 16.482], [3.88, 6.254, 20.271], [2.489, 2.547, 14.834], [7.301, 10.443, 23.815], [8.903, 1.179, 17.932], [9.506, 4.116, 18.007], [9.053, 5.154, 21.856], [5.912, 1.255, 17.911], [2.052, 10.403, 21.858], [5.552, 5.155, 21.857], [5.552, 2.43, 22.053], [7.303, 1.309, 20.222], [5.552, 3.901, 23.44], [7.3, 6.566, 22.34], [3.907, 7.859, 14.977], [3.707, 3.749, 19.405], [7.118, 3.749, 16.502], [2.052, 2.429, 22.05], [7.223, 3.961, 19.438], [3.801, 2.754, 23.866], [3.801, 1.314, 22.341], [5.332, 4.846, 19.776], [7.302, 8.002, 23.867], [2.05, 5.154, 21.857], [2.051, 9.15, 23.441], [10.365, 9.322, 19.027], [2.189, 7.884, 19.164], [0.3, 6.565, 22.339], [5.552, 9.151, 23.442], [0.3, 1.314, 22.34], [2.05, 7.681, 22.049], [3.801, 10.444, 23.816], [5.013, 8.947, 18.811], [1.641, 5.544, 17.769], [1.693, 9.674, 19.654], [0.488, 1.119, 20.227], [7.3, 1.315, 22.342], [3.8, 6.566, 22.339], [5.598, 0.208, 19.571], [1.027, 7.674, 15.408], [3.789, 1.079, 20.231], [4.585, 6.257, 12.94], [8.467, 6.564, 18.099], [1.53, 4.79, 13.002], [0.593, 4.223, 17.276], [3.16, 5.346, 15.155], [3.511, 10.339, 15.596], [1.962, 4.171, 14.55], [9.644, 8.651, 16.625], [6.855, 7.968, 16.798], [1.551, 2.738, 17.497], [0.469, 4.396, 15.518], [3.255, 5.192, 11.435], [5.878, 9.593, 15.454], [6.807, 4.875, 13.328], [3.535, 7.147, 17.347], [10.229, 6.342, 13.647]]}, "structure_after_r2SCAN": {"cell_angstrom": [10.5, 10.5, 29.0], "elements": "O Si Si O O O Si O O O O Si O Si Si O Si Si O O O Si Si O O O O O O O O O Si O O O Si Si O O O Si O O O O Si O Si O Si O O O O Si O O Si Si O O Si Si O O Si O Si O O O Hf O O Hf O O Hf O O O Hf Hf Hf O O Hf O O Hf O O Hf O O O Hf O O O O O O Hf Hf O O O O O O O O O O O Hf Hf O O O O O O Hf Hf O O Hf O O Hf Hf Hf O O O O Hf O Hf Hf Hf O O O O O Ge O O Ge Sr O O O Sr Sr Sr Sr Sr", "tags": "110111100111101011111011101101111001010000000011000001100111110010010000122122112221122122111222111111122111211212221221112122122211222221111221111111111111111111", "positions_angstrom": [[1.577, 2.625, 9.533], [1.674, 8.009, 9.297], [0.545, 3.571, 8.732], [0.627, 2.144, 12.048], [10.123, 4.317, 9.866], [8.596, 2.832, 11.513], [4.842, 2.542, 11.404], [4.433, 6.752, 5.145], [5.133, 9.379, 5.641], [8.379, 9.29, 10.038], [4.836, 5.492, 9.399], [9.217, 7.997, 10.536], [9.032, 0.435, 12.603], [8.955, 9.348, 6.782], [5.53, 10.227, 11.926], [5.259, 4.156, 5.201], [4.344, 6.555, 14.656], [8.385, 9.5, 13.074], [1.668, 9.084, 12.774], [5.054, 2.05, 9.832], [8.679, 5.388, 11.876], [8.358, 6.497, 8.035], [2.671, 9.559, 11.626], [5.414, 3.94, 11.794], [3.198, 2.763, 11.558], [4.256, 7.725, 7.583], [8.71, 6.754, 9.602], [8.503, 9.258, 14.612], [6.817, 6.023, 7.959], [5.415, 1.304, 12.306], [9.035, 8.217, 12.159], [6.752, 9.573, 12.734], [5.864, 0.767, 9.26], [9.848, 2.943, 7.758], [9.446, 10.3, 7.996], [4.127, 9.557, 12.361], [4.066, 5.213, 5.579], [1.876, 2.001, 11.021], [5.896, 3.523, 7.612], [5.955, 1.586, 5.686], [10.474, 4.151, 5.468], [6.244, 3.152, 6.066], [1.408, 8.662, 7.819], [2.59, 8.597, 5.578], [10.284, 9.016, 5.856], [8.441, 7.936, 7.356], [8.676, 4.298, 10.723], [9.875, 0.971, 10.208], [6.064, 0.06, 6.3], [7.864, 3.404, 5.879], [1.165, 8.214, 6.286], [2.559, 4.74, 5.132], [1.379, 4.453, 7.635], [7.446, 1.107, 9.181], [2.301, 0.462, 10.92], [1.242, 4.994, 6.083], [0.971, 6.608, 6.114], [2.427, 6.53, 9.11], [9.628, 1.614, 11.688], [8.762, 0.202, 9.363], [5.654, 10.06, 10.321], [7.344, 4.277, 9.698], [9.262, 3.897, 6.543], [3.867, 6.323, 8.372], [2.782, 8.624, 10.297], [5.434, 0.229, 7.799], [4.122, 8.143, 5.984], [0.313, 7.987, 10.163], [6.134, 4.733, 8.673], [9.126, 5.378, 7.185], [7.634, 10.082, 6.142], [3.843, 5.244, 7.178], [2.215, 1.321, 16.39], [5.545, 7.91, 22.216], [5.544, 10.633, 22.023], [2.211, 2.599, 19.61], [9.044, 7.909, 22.215], [7.296, 5.424, 23.978], [8.937, 5.532, 19.784], [7.236, 6.65, 20.431], [9.047, 10.633, 22.023], [0.294, 2.983, 24.028], [9.044, 4.131, 23.604], [9.088, 0.456, 19.824], [7.425, 2.725, 18.221], [3.794, 5.424, 23.978], [9.043, 2.659, 22.215], [2.154, 9.221, 14.765], [3.794, 8.232, 24.03], [7.294, 2.982, 24.033], [6.746, 7.992, 18.884], [0.919, 10.629, 15.608], [1.031, 4.141, 19.911], [9.046, 9.38, 23.606], [0.295, 8.232, 24.029], [0.295, 10.674, 23.98], [5.726, 6.218, 15.408], [1.934, 5.984, 19.931], [5.624, 6.235, 18.299], [2.266, 0.657, 18.374], [8.412, 6.028, 15.094], [7.511, 9.65, 19.657], [0.097, 6.623, 20.4], [0.294, 5.424, 23.978], [2.045, 4.13, 23.604], [7.302, 5.942, 16.638], [3.882, 6.503, 20.408], [2.605, 2.754, 15.005], [7.294, 10.673, 23.98], [8.882, 1.389, 18.097], [9.524, 4.34, 18.158], [9.046, 5.384, 22.02], [5.896, 1.439, 18.072], [2.045, 10.632, 22.023], [5.545, 5.384, 22.022], [5.545, 2.659, 22.217], [7.293, 1.561, 20.358], [5.545, 4.13, 23.605], [7.294, 6.795, 22.504], [3.913, 8.076, 15.087], [3.784, 3.935, 19.584], [7.07, 3.938, 16.728], [2.045, 2.658, 22.215], [7.227, 4.202, 19.622], [3.795, 2.983, 24.03], [3.794, 1.544, 22.506], [5.344, 5.112, 19.938], [7.295, 8.232, 24.032], [2.044, 5.384, 22.021], [2.045, 9.38, 23.605], [10.362, 9.568, 19.169], [2.173, 8.141, 19.317], [0.294, 6.794, 22.503], [5.546, 9.38, 23.606], [0.293, 1.544, 22.505], [2.044, 7.91, 22.213], [3.794, 10.674, 23.981], [5.055, 9.162, 18.885], [1.665, 5.791, 17.936], [1.693, 9.925, 19.826], [0.484, 1.355, 20.382], [7.294, 1.544, 22.506], [3.794, 6.795, 22.504], [5.601, 0.392, 19.744], [1.044, 7.878, 15.483], [3.779, 1.26, 20.388], [4.608, 6.392, 13.096], [8.499, 6.756, 18.248], [1.65, 4.954, 13.194], [0.635, 4.439, 17.474], [3.262, 5.547, 15.374], [3.538, 10.529, 15.73], [2.066, 4.379, 14.771], [9.667, 8.836, 16.774], [7.015, 8.222, 16.936], [1.611, 2.961, 17.652], [0.554, 4.602, 15.699], [3.311, 5.328, 11.567], [5.898, 9.807, 15.661], [6.804, 5.113, 13.409], [3.564, 7.406, 17.531], [10.271, 6.44, 13.809]]}, "run_times": ["melt and quench of 2 cells with the learned potential PET-MAD, 64 runs (162 atoms): 2,434 to 6,188 s each on 4 vCPUs (AMD EPYC, Intel Xeon).", "r²SCAN relaxation, 128 runs (162 atoms): 106 to 1,242 s each on 16 vCPUs (AMD EPYC, Intel Xeon).", "HSE06 single point, 4 runs (162 atoms): 413 to 866 s each on 16 vCPUs (AMD EPYC, Intel Xeon)."]}